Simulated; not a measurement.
{"formula": "ScZr", "space_group": "Cmcm", "property": "plasma frequency and Fermi velocity", "method": {"name": "r²SCAN", "program": "The DFT code and BoltzTraP2 26.3.1", "known_error": "In our tests on 28 metals, its plasma frequencies missed the measured ones by 13% in the median and were mostly too high, most of all in the magnets Fe and FeSn, at 1.7 and 2.6 times the measured."}, "notes": ["BoltzTraP2 interpolated the bands from 914 irreducible k-points. The sums over the Fermi surface are at 300 K, without spin–orbit coupling. The plasma frequency is Drude's, unscreened. All electrons are taken to have one mean free path λ, which isn't calculated. Correlations that make electrons heavier are left out."], "structure": {"cell": {"a": 3.194, "b": 11.817, "c": 5.049}, "sites": [["Sc", "4c", 0, 0.1786, 0.25], ["Zr", "4c", 0, 0.4466, 0.25]], "relaxed_in": "r²SCAN", "starting_structure": "a calculated one from the Alexandria database"}, "values": {"plasma_frequency_eV": 3.59, "rms_fermi_velocity_1e5_m_per_s": 3.6, "resistivity_times_mean_free_path_1e-16_ohm_m2": 14.4, "lowest_plasma_frequency_eV": 3.19, "highest_plasma_frequency_eV": 3.86, "resistivity_times_mean_free_path_along_best_axis_1e-16_ohm_m2": 12.8, "resistivity_times_mean_free_path_along_worst_axis_1e-16_ohm_m2": 18.3}, "ground_state": {"method": "r²SCAN", "program": "dft", "energy_above_hull_meV_per_atom": 9, "magnetic_order": "none"}, "notes_on_the_results": {"notes": ["The plasma frequency is 3.86 eV along c, 3.69 along a and 3.19 along b, with a root mean square of 3.59. On their own k-mesh, these sums have 0.91 states per eV and atom at the Fermi level.", "The resistivity times λ is 12.8 × 10⁻¹⁶ Ω m² along a, 13.1 along c and 18.3 along b, with a harmonic mean of 14.4."]}, "run_times": {"this_property": ["r²SCAN single point with band energies, 4 runs (4 atoms, 480 k-points): from 11 s (bands at 136 k-points) to 33 s (bands at 320 k-points) on 4 vCPUs (Intel Xeon), summing to 83 s.", "r²SCAN single point with band energies (4 atoms, 480 k-points, bands at 914 k-points): 10 s on 16 vCPUs (Intel Xeon).", "BoltzTraP2, band interpolation and Boltzmann transport, 3 runs (4 atoms, 5 bands): from 4 s (136 irreducible k-points) to 6 s (914 irreducible k-points) on 4 vCPUs (AMD EPYC), summing to 14 s.", "Together these used 9.1 vCPU-minutes."]}}